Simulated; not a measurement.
{"formula": "InBr3", "space_group": "C2/m", "property": "relaxed structure and ground state", "method": {"name": "r²SCAN", "program": "ABINIT 10.8.3", "in_general": "The crystal is relaxed with density functional theory in ABINIT, a plane-wave PAW code, using r²SCAN, a meta-GGA functional, with spin. DFT starts from a learned potential's guess (PET-MAD or PET-OMat) where that lies near the starting structure, and from the starting structure too where the guess goes far. A few collinear magnetic orders are tried wherever a moment survives, and the relaxation keeps the starting symmetry unless such an order lowers it. All this is at 0 K, for perfectly ordered crystals, without zero-point energy, spin–orbit coupling, a Hubbard U or long-range dispersion forces. ABINIT's PAW files are the JTH set, which was made with PBE."}, "values": {"volume_Å3_per_atom": 33.09, "density_g_per_cm3": 4.45, "formation_energy_eV_per_atom": -1.023, "band_gap_eV": 3.12, "least_direct_gap_eV": 3.26, "magnetic_order": "none"}, "structure": {"cell": {"a": 6.816, "b": 11.791, "c": 6.943, "beta": 108.4}, "sites": [["In", "4g", 0, 0.1667, 0], ["Br", "4i", 0.222, 0, 0.2369], ["Br", "8j", 0.2482, 0.1761, 0.7649]], "relaxed_in": "r²SCAN", "starting_structure": "a measured one from the Crystallography Open Database", "before_relaxation": {"space_group": "C2/m", "cell": {"a": 6.646, "b": 11.641, "c": 6.633, "beta": 108.99}, "sites": [["In", "4g", 0, 0.1666, 0], ["Br", "4i", 0.2309, 0, 0.2462], ["Br", "8j", 0.2466, 0.1746, 0.7579]]}}, "measured": ["Measured at an unlisted temperature: a = 6.646 Å, b = 11.641 Å, c = 6.633 Å and β = 108.99° (Staffel and Meyer, Zeitschrift für anorganische und allgemeine Chemie 563, 27, 1988; COD 1539511). The relaxed volume is 9.1% larger. In the measured cell, the relaxed fractional coordinates put every atom within 0.07 Å of its measured place."], "notes_on_the_results": {"notes": ["Relaxed InBr₃: space group C2/m, 8 atoms in the primitive cell, 33.09 Å³ per atom, 4.45 g/cm³", "Neighbours: In has 6 Br at 2.70 Å [InBr₆ octahedron, angles 86 to 93°]. Br1 has 2 In at 2.70 Å (93° apart). Br2 has 2 In at 2.70 Å (94° apart). The shortest In–In distance is 3.93 Å.", "The strongest bonds, judged by their lengths, form layers, and the shortest contact between those is Br–Br at 4.08 Å.", "Formation energy: −1.023 eV per atom, from fcc In (space group Fm-3m) and solid Br₂ (space group Cmce).", "Magnetism: no moments survive from a start with parallel spins.", "Band gap (r²SCAN): 3.12 eV, indirect, from the zone-boundary point k = (0, 1, 0) to Γ. The least direct gap is 3.26 eV, at Γ. Here k is in the reciprocal axes of the conventional cell."]}, "run_times": {"this_calculation": ["ABINIT, r²SCAN single point (8 atoms, 3×3×3 k-mesh, spin-polarised, light settings): 1.9 min on 16 vCPUs (AMD EPYC).", "The learned potential PET-OMat, finite-difference Hessian to precondition DFT's relaxation, 2 runs (8 atoms): 8 to 11 s each on 4 vCPUs (AMD EPYC).", "ABINIT, r²SCAN relaxation, 2 runs (8 atoms, 3 steps): 3.8 min (3×3×3 k-mesh) and 5.3 min (84 k-points) on 16 vCPUs (AMD EPYC).", "ABINIT, r²SCAN single point with band energies (8 atoms, 32 k-points, bands at 79 k-points): 2.6 min on 16 vCPUs (AMD EPYC).", "Together these used 3.7 vCPU-hours."]}}